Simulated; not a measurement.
{"formula": "SrSbF7", "space_group": "P-1", "property": "band gap under pressure", "method": {"name": "r²SCAN, from cells of slightly less and more volume with the shape and atoms relaxed, at 0 K", "program": "dft", "known_error": "In our tests of r²SCAN on nine mostly stiff crystals without moments, the gap's dE/d ln V was on average 1.0 eV from the measured one and its dE/dP 7 meV per GPa, though a soft crystal's error per GPa can be many times that."}, "notes": ["The slopes leave out spin–orbit coupling, which can change them.", "The remaining notes are on the crystal's structure and ground state.", "The gap of a halide in r²SCAN is typically 25 to 35% too narrow, by our tests."], "caution": "Some of these results are doubtful; see the notes after them.", "values": {"gap_slope_with_pressure_meV_per_GPa": 2.1, "gap_slope_with_log_volume_eV": -0.07, "least_direct_gap_slope_with_log_volume_eV": -0.08, "hydrostatic_bulk_modulus_GPa": 33.2}, "structure": {"cell": {"a": 4.716, "b": 7.368, "c": 8.068, "alpha": 104.03, "beta": 83.98, "gamma": 98.64}, "sites": [["Sr", "2i", 0.2423, 0.3234, 0.3459], ["Sb", "2i", 0.3296, 0.1828, 0.8203], ["F", "2i", 0.0947, -0.0506, 0.8206], ["F", "2i", 0.1923, 0.1822, 0.6064], ["F", "2i", 0.0365, 0.3173, 0.9388], ["F", "2i", 0.2547, 0.6005, 0.5808], ["F", "2i", 0.4266, 0.5914, 0.1969], ["F", "2i", 0.5377, 0.8074, 0.9631], ["F", "2i", 0.6191, 1.0373, 0.705]], "relaxed_in": "r²SCAN", "starting_structure": "a guess, made by putting other elements into another crystal's structure, and relaxing or resizing it with learned potentials"}, "ground_state": {"method": "r²SCAN", "program": "dft", "energy_above_hull_meV_per_atom": 0, "band_gap_eV": 4.87, "band_gap_with_spin_orbit_eV": 4.88, "magnetic_order": "none"}, "notes_on_the_results": {"notes": ["With 2% less and more volume (steps of 0.02 in ln V), and the shape and atoms relaxed, the pressure changes by +0.66 and −0.66 GPa, which is a bulk modulus of 33.2 GPa. Each 1% of volume changes a by 0.31%, b by 0.08% and c by 0.67%, and the angles too.", "The r²SCAN gap changes by 0 meV when squeezed and by −3 meV when stretched, so dE/d ln V is −0.07 eV and dE/dP is 2.1 meV per GPa. The two sides differ, so that slope is rough.", "The gap stays direct, so the least direct gap has nearly the same slope.", "A slope of under 1 eV in the volume is within the method's error, so even its sign is unsure.", "The remaining notes are on the crystal's structure and ground state.", "The crystal's relaxation moved far from the starting structure."]}, "run_times": {"this_property": ["r²SCAN relaxation in a fixed cell, 11 runs (18 atoms, 150 k-points): from 21 s (3 steps) to 35 s (5 steps) on 16 vCPUs (AMD EPYC), summing to 5.2 min.", "r²SCAN single point with band energies, 3 runs (18 atoms, 36 k-points, bands at 83 k-points): 11 to 16 s each on 16 vCPUs (AMD EPYC), summing to 39 s.", "Together these used 94 vCPU-minutes."]}}